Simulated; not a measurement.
{"formula": "La4AsP2Se", "space_group": "P2/m", "property": "relaxed structure and formation energy", "method": {"name": "r²SCAN+rVV10", "program": "dft"}, "notes": ["A learned potential took the relaxation's first steps, and DFT finished it. No distortion of lower symmetry was looked for, except any that an order of spins or orbitals brings, so the crystal may be unstable against one.", "The hull is built from a list of measured and predicted phases of these elements, in the same method. Most of those were relaxed by a learned potential and then loosely by DFT, which in a few left the potential's cell as it was.", "The states at the Fermi level are averaged over about 0.1 eV.", "A label such as La1 counts that element's sites, in the structure's order.", "The formation energy is relative to double hcp La, grey As, black P (measured enthalpies usually start from red P or else from white P, which lies higher) and trigonal Se.", "Our list of phases has no other structure of this formula, so none was compared."], "structure": {"cell": {"a": 7.443, "b": 4.298, "c": 7.466, "beta": 109.38}, "sites": [["La", "2m", 0.2426, 0, 0.7385], ["La", "2n", 0.2497, 0.5, 0.2579], ["As", "1a", 0, 0, 0], ["P", "1f", 0, 0.5, 0.5], ["P", "1g", 0.5, 0, 0.5], ["Se", "1e", 0.5, 0.5, 0]], "relaxed_in": "r²SCAN+rVV10", "before_relaxation": {"source": "a calculated one from the Alexandria database", "space_group": "P2/m", "cell": {"a": 7.453, "b": 4.304, "c": 7.479, "beta": 109.33}, "sites": [["La", "2m", 0.2425, 0, 0.7379], ["La", "2n", 0.2501, 0.5, 0.2587], ["As", "1a", 0, 0, 0], ["P", "1f", 0, 0.5, 0.5], ["P", "1g", 0.5, 0, 0.5], ["Se", "1e", 0.5, 0.5, 0]]}}, "values": {"formation_energy_eV_per_atom": -1.995, "energy_above_hull_meV_per_atom": 0, "cohesive_energy_eV_per_atom": 5.72, "band_gap_eV": 0.0, "states_at_fermi_level_per_eV_per_atom": 0.25, "unenhanced_sommerfeld_coefficient_mJ_per_K2_per_mol_of_atoms": 0.59, "density_g_per_cm3": 5.69, "volume_Å3_per_atom": 28.16, "magnetic_order": "none", "dimensions_of_bonding": 3, "is_polar": false, "nearest_neighbours_Å": {"La–P": 2.99, "La–As": 3.07, "La–Se": 3.09}, "neighbours": {"La1": "3 P (2 at 2.99 and 1 at 3.02 Å), 1 As at 3.07 Å and 2 Se at 3.10 Å [LaP₃AsSe₂ octahedron]", "La2": "3 P (1 at 2.99 and 2 at 3.02 Å), 2 As at 3.07 Å and 1 Se at 3.09 Å [LaP₃As₂Se octahedron]", "As": "6 La at 3.07 Å", "P1": "6 La at 2.99 Å", "P2": "6 La at 3.02 Å", "Se": "6 La (2 at 3.09 and 4 at 3.10 Å)"}, "lowest_mixture_of_other_formulas": [{"formula": "La3P2Se", "space_group": "P-3m1", "share_of_atoms": 0.5, "formation_energy_eV_per_atom": -2.04, "structure_is_from": "OQMD"}, {"formula": "La6As5Se", "space_group": "C2/m", "share_of_atoms": 0.3, "formation_energy_eV_per_atom": -1.95, "structure_is_from": "Alexandria"}, {"formula": "La6P5Se", "space_group": "C2/m", "share_of_atoms": 0.2, "formation_energy_eV_per_atom": -1.948, "structure_is_from": "Alexandria"}], "energy_above_that_mixture_meV_per_atom": -1}, "notes_on_the_results": {"notes": ["Through its 1 As, 3 P and 2 Se, La1 shares edges with 12 La, and corners with 6 La (La–P/As/Se–La 180°). Through its 2 As, 3 P and 1 Se, La2 shares edges with 12 La, and corners with 6 La (La–P/As/Se–La 180°).", "The relaxed crystal is itself among the listed phases, one from Alexandria.", "No lower state came from starting with parallel spins."], "on_the_method": {"known_error": "On compounds with a large volume per atom in our tests, it missed measured formation enthalpies by 0.06 eV per atom and volumes by 1.7% on average. Its competing phases and elements may have used any of our builds. Put on one zero, their energies agreed within 0.13 meV per atom in nine of ten, but about one magnetic run in fifty ended in another state."}}, "run_times": {"relaxation_and_ground_state": ["The learned potential PET-MAD, first guess at the structure, which DFT may not use (8 atoms): 17 s on 4 vCPUs (AMD EPYC).", "r²SCAN+rVV10 single point, 2 runs (8 atoms): 11 s (128 k-points, light settings) and 15 s (48 k-points, spin-polarised) on 4 vCPUs (AMD EPYC).", "r²SCAN+rVV10 single point, 3 runs (8 atoms): from 7 s (128 k-points, spin-polarised, light settings) to 8 s (384 k-points) on 16 vCPUs (AMD EPYC), summing to 23 s.", "r²SCAN+rVV10 relaxation (8 atoms, 168 k-points, 4 steps): 11 s on 16 vCPUs (AMD EPYC).", "r²SCAN+rVV10 single point with band energies (8 atoms, 224 k-points, bands at 311 k-points): 12 s on 16 vCPUs (AMD EPYC).", "Together these used 15 vCPU-minutes."]}}